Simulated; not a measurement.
{"formula": "Ni8Pt2Sb", "space_group": "C2/m", "property": "orbital make-up of the electronic states", "method": {"name": "r²SCAN, with Löwdin's projections of the states", "program": "our DFT code", "known_error": "In our tests on 61 crystals, our DFT code and VASP agreed within 0.05 eV on a centre and 1 point on a share nine times in ten, but another choice of orbitals often changes a share by 10 to 60% of itself, and typically moves a centre by 0.1 eV, or by 0.3 for an early metal's d and 0.7 for a metal's p."}, "notes": ["Our DFT code projects the states on free atoms' orbitals, made orthogonal by Löwdin's method, and our own script averages over energy, so counts and shares are approximate.", "A shell's centre is the mean energy of the middle 80% of its filled states, over all its element's atoms, and its marks are the means around their 10% and 90% points. Its count includes its share of the bonds, so a formally empty shell has one too.", "Energies are from the Fermi level, and states are counted down to −12 eV, or −17 for Sb 5s and Sb 5p. A shell may have gaps between its marks, so its centre is a mean and needn't be a level. Weight in a distant band can pull a mark far out, and the centre too.", "Densities of states are of both spins, and are converged to about 5%, except beside narrow peaks and in dips. Those at the Fermi level are averaged over about 0.1 eV, so beside a steep edge they take in its tail.", "The rest of the states lies in shells that aren't named, such as most elements' outer s, or in no orbital, as between the atoms. Most metals' empty p shells aren't projected on, so their neighbours' counts and shares take in part of that weight.", "These states are calculated without spin–orbit coupling, which would split Pt 5d and Sb 5p.", "The remaining notes are on the crystal's structure and ground state.", "r²SCAN can give a metal moments that are too large, or that the real one lacks, and can choose the wrong order."], "values": {"filled_shells": {"Ni 3d": {"electrons_per_atom": 8.8, "centre_eV": -2.0, "lower_mark_eV": -4.1, "upper_mark_eV": -0.6}, "Pt 5d": {"electrons_per_atom": 9.0, "centre_eV": -3.91, "lower_mark_eV": -5.9, "upper_mark_eV": -0.9}, "Sb 5s": {"electrons_per_atom": 1.6, "centre_eV": -11.14, "lower_mark_eV": -12.5, "upper_mark_eV": -5.0}, "Sb 5p": {"electrons_per_atom": 3.6, "centre_eV": -5.41, "lower_mark_eV": -7.6, "upper_mark_eV": -2.3}}, "states_at_the_fermi_level_per_eV_per_atom": 1.17, "mean_states_per_eV_per_atom_in_ranges_from_the_fermi_level": {"−1.5 to 0 eV": 1.84, "−0.3 to 0 eV": 1.16, "0 to 0.3 eV": 0.97, "0 to 1.5 eV": 0.57}, "shares_at_the_fermi_level_percent": {"Ni 3d": 81, "Pt 5d": 11, "Sb 5p": 2, "Sb 5s": 1, "the rest": 5}, "states_at_the_fermi_level_per_eV_per_atom_of_its_element": {"Ni 3d": 1.3, "Pt 5d": 0.69, "Sb 5s": 0.077, "Sb 5p": 0.27}}, "structure": {"cell": {"a": 13.088, "b": 3.684, "c": 5.797, "beta": 106.01}, "sites": [["Ni", "4i", 0.0884, 0, 0.4582], ["Ni", "4i", 0.1824, 0, 0.9099], ["Ni", "4i", 0.3629, 0, 0.8202], ["Ni", "4i", 0.4567, 0, 0.2819], ["Pt", "4i", 0.2772, 0, 0.3572], ["Sb", "2a", 0, 0, 0]], "relaxed_in": "r²SCAN", "starting_structure": "a calculated one from the Alexandria database"}, "ground_state": {"method": "r²SCAN", "program": "our DFT code", "energy_above_hull_meV_per_atom": 55, "magnetic_order": "ferromagnetic"}, "notes_on_the_results": {"notes": ["Within 1.5 eV of the Fermi level the density of states, per eV and atom and averaged over about 0.1 eV, is highest (2.48) at the lower end of that range. Within 1.5 eV of the Fermi level it is lowest (0.33) at the upper end of that range."]}, "run_times": {"this_property": ["Our DFT code, r²SCAN single point with density of states (11 atoms, 700 k-points, 4,332-point k-mesh for the density of states, spin-polarised): 4.0 min on 16 vCPUs (AMD EPYC)."]}}